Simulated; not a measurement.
{"property": "capture of carriers at a defect's level", "host": "Hf₀.₅Zr₀.₅O₂ in hafnia's polar orthorhombic form, with Hf and Zr in alternate (001) planes", "formula": "HfZrO4", "space_group": "Pc", "defect": "Sc on a site of Hf next to Ti on a site of Hf", "symbol": "Sc_Hf–Ti_Hf", "level": "(-1/-2)", "series": ["Capture at the levels of Sc_Hf–Ti_Hf in Hf₀.₅Zr₀.₅O₂ in hafnia's polar orthorhombic form, with Hf and Zr in alternate (001) planes", "Capture at the (-1/-2) level of Sc_Hf in Hf₀.₅Zr₀.₅O₂ in hafnia's polar orthorhombic form, with Hf and Zr in alternate (001) planes, alone and with a neighbouring defect", "Capture at the (-1/-2) level of Ti_Hf in Hf₀.₅Zr₀.₅O₂ in hafnia's polar orthorhombic form, with Hf and Zr in alternate (001) planes, alone and with a neighbouring defect"], "method": "Every value is calculated by DFT, and not measured, in our plane-wave PAW DFT code. Each is under its method's name: the screened hybrid HSE06; DD-r²SCAN, which is r²SCAN with a share of 1/ε∞ = 0.205 of unscreened exact exchange; the middle-range hybrid HISS; or plain r²SCAN, whose gap is too narrow. The cell has 144 sites, on r²SCAN's lattice, with one mean-value k-point and smooth cutoffs centred on 510 eV (HSE06 and HISS) and 540 eV (DD-r²SCAN and r²SCAN). Each charge's start came from a search of many sites, shapes and spins in r²SCAN and HSE06, on an earlier build. HSE06 relaxed those starts. To find two states that a downhill path joins, one charge's structure is then given the other charge and relaxed. Each method relaxed both states at those spins, and followed each along the line through the minima, with closed shells kept unpolarised. Lower electronic states were searched for at both minima's structures, and not at the other points. The points take a looser SCF tolerance than the default, which moved a test's energy by under 0.2 meV. Where the carrier leaves its orbital on the defect, the difference of the two curves is extended as a straight line. Levels have Kumagai and Oba's correction (Phys. Rev. B 89, 195205), and count from that method's own band edges. The ions beyond the cell are added, as a second vibration that a point charge displaces, to the relaxation energies, Huang–Rhys factors, light, barriers and cross-sections. Cross-sections follow Alkauskas, Yan and Van de Walle (Phys. Rev. B 90, 075202), on each method's anharmonic curves. All take HSE06's electron–phonon coupling with the bands within 26 meV of the edge, uncorrected for the cell's charge, and a point charge's Sommerfeld factor at HSE06's harmonic mean mass. That analysis is by our own code. There is no spin–orbit coupling, dispersion term, vibrational entropy or narrowing of the gap by vibrations.", "lab_check": {"result": "This kind missed most of the marks that were set before it was compared with measurements. Only its levels passed. The figures are HSE06's, mostly for Si, Ge and GaN, and no gate oxide or silicon nitride was checked.", "levels": "Passed in HSE06 and DD-r²SCAN, and missed in the other two. 55 of 57 were found, and missed by 0.13 eV on average (10% of the gap), and by up to 0.67. DD-r²SCAN's missed by 0.13, HISS's by 0.18 and r²SCAN's by 0.28. Differences within a host missed by 0.14 eV, which is 90% of their mean size, though those over 0.2 eV had the right sign in 93% of pairs. The only three in oxides (Ga₂O₃ and ZnO) were all about 0.4 eV too shallow (34 to 71% of their depth). HSE06's gaps of GaN and AlN are 8% too narrow, and the other hybrids' 5 to 16% too wide. Oxides' gaps may be further off.", "relaxation_energies": "Missed. 20 were too large by 0.17 eV on average (53% of the measured mean), as an offset and not a factor, and the other hybrids' were larger still. In GaN about 0.07 eV of that comes from how the measured ones are defined. Changes within a host were good to 28%, and those over 0.1 eV had the right sign in 96% of pairs. Ten phonon energies were 37% too low, largely as they leave out the ions beyond the cell.", "light": "Missed. All 16 energies were too low, by 0.45 eV on average (17%; DD-r²SCAN's missed by 12% and HISS's by 11%) and by up to 1.3 in ZnO, though changes over 0.2 eV within a host all had the right sign. Ten widths in GaN were within 11% on average, but their order was unreliable.", "cross_sections": "Missed badly. 30 of 44 got a value. The 16 that release under three times their relaxation energy were off by a median factor of 10, and by up to 10⁵. The other 14 were off by a median factor of about 6,000, and by up to 10¹⁰ or more, nearly all too low, as were all 7 at attractive centres.", "barriers": "Missed. The cross-sections' own had a value for only 11, which missed by 0.02 eV on average, or as much as their size. Of the 16 classical barriers on the curves, 8 were under 0.1 eV, and the rest were 0.12 to 2.3 eV. So a high barrier or a small cross-section here doesn't show that the real capture is slow."}, "known_error": "A random sample, of 69 levels of 25 defects, was repeated in HSE06 in a cell about twice as large, at one k-point. In gaps over 2 eV the levels moved by 0.3% of the gap on average, the relaxation energies by 1.5% of their mean and the barriers by 5% of theirs. In narrower gaps those were 1.3%, 7% and 27%, the last mostly in a few cases. Cross-sections typically moved under twofold, but at worst by over 10⁵ (in Ge). By the later, fuller set of those repeats, about one in nine distances between the minima, and one in seven Huang–Rhys factors, moved by 10% or more. Searching 26 crossings in all coordinates changed their barriers by about 20% of their mean, and lowered 5 by over 0.1 eV. In a small cell, VASP's HSE06 repeated 172 sums of the two relaxation energies to 0.3% of their mean in the wider gaps, and to 0.5% in the narrower. In one more it ended in another electronic state, and was 55% higher. A barrier that rests on an extended curve is rough. Searching 61 defects again, with three times the random moves, found a lower state at 7 of their 183 stable charges (4%).", "definitions": "Q is the mass-weighted distance along the straight line from the higher charge's minimum (x = 0) to the lower's (x = 1). A charge's relaxation energy is its energy at the other's structure above its own minimum. Its phonon energy is from the cell's curvature along Q about that minimum, and its Huang–Rhys factor counts the phonons in its relaxation. A barrier on the curves is the least classical energy at which the two states meet, with the carrier at its band's edge. Tunnelling or a crossing off the line can make a real activation energy far lower, and a repulsive centre's field adds to it. Marcus's is (released − λ)²/4λ, for the mean relaxation energy λ, where the two are within twofold. A capture is inverted if it releases more than the final charge's relaxation energy. Light's energies are vertical ones, between the level and that band's edge. They're given where they lie in the gap and both charges keep the carrier on the defect, and don't show that it glows. A width is at half height, for a Gaussian. It takes one vibration along the line for all those in the cell, and so is narrower than they would give wherever soft and stiff ones both take part. A cross-section is for direct capture by many phonons alone, into one final structure, and is the coefficient over √(3kT/m), with the density-of-states mass. It leaves out capture through excited or hydrogen-like states, other vibrations, Auger capture and light, so a real one can be far larger. The carrier is taken to be in its band, though many oxides trap holes by themselves. A host's atom between the sites, with an empty site beside it, has sometimes just swung aside by about 1 Å, with its bonds whole. A small v is a vacancy.", "notes_with_values_in_HSE06_unless_they_name_another_method": ["In this host HSE06 traps a hole with no defect, about 0.35 eV from its band's edge. So a defect binds one only by as much as its level is deeper than that.", "Some of these results are doubtful; see the notes after them."], "band_gap_eV": {"HSE06": 5.62, "DD-r²SCAN": 6.33, "HISS": 6.49, "r²SCAN": 4.47}, "level_above_valence_band_eV": {"HSE06": 3.93, "DD-r²SCAN": 4.21, "HISS": 4.12, "r²SCAN": 3.5}, "distance_between_the_minima_u½Å": {"HSE06": 1.93, "DD-r²SCAN": 1.94, "HISS": 1.99, "r²SCAN": 1.67}, "longest_move_of_an_atom_Å": {"HSE06": 0.16, "DD-r²SCAN": 0.17, "HISS": 0.17, "r²SCAN": 0.15}, "part_of_each_relaxation_energy_from_ions_beyond_the_cell_eV": 0.29, "states": [{"charge": -1, "net_spin_μB": 0, "structure_in_HSE06": "One Sc lies on a 7-fold site of Hf, with 7 O at 2.05 to 2.37 Å. One Ti lies on a 7-fold site of Hf, with 7 O at 1.80 to 2.56 Å. Those two atoms are 3.73 Å apart.", "relaxation_energy_eV": {"HSE06": 1.12, "DD-r²SCAN": 1.14, "HISS": 1.23, "r²SCAN": 0.96}, "phonon_energy_meV": {"HSE06": 47, "DD-r²SCAN": 47, "HISS": 49, "r²SCAN": 48}, "Huang_Rhys_factor": {"HSE06": 21.0, "DD-r²SCAN": 22.0, "HISS": 23.0, "r²SCAN": 18.0}}, {"charge": -2, "net_spin_μB": 1, "structure_in_HSE06": "One Sc lies on a 7-fold site of Hf, with 7 O at 2.06 to 2.40 Å. One Ti lies on a 7-fold site of Hf, with 7 O at 1.99 to 2.45 Å. Those two atoms are 3.71 Å apart.", "relaxation_energy_eV": {"HSE06": 1.13, "DD-r²SCAN": 1.17, "HISS": 1.28, "r²SCAN": 0.9}, "phonon_energy_meV": {"HSE06": 43, "DD-r²SCAN": 43, "HISS": 45, "r²SCAN": 44}, "Huang_Rhys_factor": {"HSE06": 23.0, "DD-r²SCAN": 24.0, "HISS": 26.0, "r²SCAN": 17.0}}], "electron_capture": {"reaction": "Sc_Hf–Ti_Hf(-1) + e⁻ → Sc_Hf–Ti_Hf(-2)", "centre": "repulsive", "energy_released_eV": {"HSE06": 1.69, "DD-r²SCAN": 2.12, "HISS": 2.37, "r²SCAN": 0.97}, "barrier_rests_on_an_extended_curve_in": "r²SCAN", "barrier_on_the_curves_eV": {"HSE06": 0.08, "r²SCAN": 0.0}, "Marcus's_barrier_eV": {"HSE06": 0.07, "DD-r²SCAN": 0.2, "HISS": 0.25, "r²SCAN": 0.0}, "emitted_light_eV": {"HSE06": 0.55, "DD-r²SCAN": 0.96, "HISS": 1.09, "r²SCAN": 0.07}, "its_width_at_0_K_eV": {"DD-r²SCAN": 0.59, "HISS": 0.63}, "absorbed_light_that_frees_the_carrier_eV": {"HSE06": 2.8, "DD-r²SCAN": 3.27, "HISS": 3.61, "r²SCAN": 1.93}, "direct_multiphonon_cross_section_at_300_K_cm²": {"HSE06": 2.5e-17, "DD-r²SCAN": 1.2e-18, "HISS": 6.6e-19, "r²SCAN": 1.1e-16}, "its_range_among_the_hybrids_in_decades": 1.6, "in_HSE06": {"coupling_eV_per_u½Å": 0.03, "coupling_taken_at": "Sc_Hf–Ti_Hf(-2)", "Sommerfeld_factor_at_300_K": 0.015, "coefficient_at_300_K_cm³_per_s": 2.1e-10, "cross_section_cm²": {"150 K": 5.6e-18, "450 K": 5.5e-17}, "its_activation_energy_near_300_K_eV": 0.05}}, "hole_capture": {"reaction": "Sc_Hf–Ti_Hf(-2) + h⁺ → Sc_Hf–Ti_Hf(-1)", "centre": "attractive", "energy_released_eV": {"HSE06": 3.93, "DD-r²SCAN": 4.21, "HISS": 4.12, "r²SCAN": 3.5}, "barrier_on_the_curves_eV": {"DD-r²SCAN": "over 2.5"}, "Marcus's_barrier_eV": {"HSE06": 1.75, "DD-r²SCAN": 2.01, "HISS": 1.63, "r²SCAN": 1.77}, "emitted_light_eV": {"HSE06": 2.82, "DD-r²SCAN": 3.06, "HISS": 2.89, "r²SCAN": 2.54}, "its_width_at_0_K_eV": {"HSE06": 0.55, "DD-r²SCAN": 0.56, "HISS": 0.58, "r²SCAN": 0.53}, "absorbed_light_that_frees_the_carrier_eV": {"HSE06": 5.07, "DD-r²SCAN": 5.37, "HISS": 5.41, "r²SCAN": 4.4}, "doubts_on_the_cross_section": "In HSE06 the capture releases over three times its relaxation energy, where one vibration gives far too little, and other routes usually take over. An attractive centre often captures much faster through its hydrogen-like states.", "direct_multiphonon_cross_section_at_300_K_cm²": {"HSE06": "under 1e-24", "DD-r²SCAN": "under 1e-24", "HISS": "under 1e-24", "r²SCAN": "under 1e-24"}, "in_HSE06": {"coupling_eV_per_u½Å": 0.019, "coupling_taken_at": "Sc_Hf–Ti_Hf(-1)", "Sommerfeld_factor_at_300_K": 18.0}}, "agreement_between_methods": {"the_level_lies": {"in the gap's upper half": "HSE06, DD-r²SCAN, HISS and r²SCAN"}, "the_lower_barrier_on_the_curves_is": {"the electron's": "HSE06, DD-r²SCAN, HISS and r²SCAN"}, "the_electron's_capture_is": {"inverted": "HSE06, DD-r²SCAN, HISS and r²SCAN"}, "the_hole's_capture_is": {"inverted": "HSE06, DD-r²SCAN, HISS and r²SCAN"}, "range_of_λ_among_the_hybrids_as_percent_of_its_mean": 11}, "atoms_in_HSE06": {"orbital_that_takes_the_carrier": "By Löwdin's projections at x = 0.5 and one k-point, which can make like atoms differ, it has 84% on Ti1 (mostly d), and 1% on the half of the atoms that is furthest from the defect.", "bonds_and_near_distances_that_change_most_Å_from_-1_to_-2": ["O1–Ti1 1.804 → 1.992", "Zr1–O1 2.238 → 2.070", "O1–Sc1 2.301 → 2.145", "O2–Ti1 1.942 → 2.089", "O5–Ti1 2.066 → 2.180", "Hf1–O5 2.323 → 2.209"], "columns": "atom | place at x = 0, in Å from the defect's middle | move to x = 1, in Å | moments at x = 0 and 1, in μB | Bader charges likewise", "nearest_atoms": ["Sc1 | -1.36 -1.27 0.00 | 0.04 0.01 -0.02 | 0.00 0.00 | 2.19 2.18", "Ti1 | 1.36 1.27 0.00 | -0.02 0.06 -0.01 | 0.00 0.88 | 2.42 2.10", "O1 | 0.46 -0.09 -0.76 | -0.09 -0.12 -0.05 | 0.00 0.01 | -1.25 -1.36", "O2 | 1.81 0.39 1.67 | 0.02 -0.02 0.10 | 0.00 0.01 | -1.31 -1.35", "O3 | 3.02 0.39 -0.73 | 0.01 -0.01 -0.05 | 0.00 0.01 | -1.34 -1.36", "O4 | -2.26 0.38 -0.80 | -0.02 0.01 0.01 | 0.00 0.00 | -1.38 -1.38", "O5 | 2.24 2.65 -1.26 | 0.11 0.10 -0.06 | 0.00 0.01 | -1.36 -1.39", "O6 | -0.02 2.34 1.12 | -0.09 0.03 0.06 | 0.00 0.01 | -1.36 -1.38", "O7 | -2.75 -2.31 1.21 | 0.00 0.00 0.00 | 0.00 0.00 | -1.38 -1.38", "O8 | -0.82 -0.32 1.82 | 0.00 0.01 0.01 | 0.00 0.00 | -1.35 -1.36", "O9 | -0.28 -2.60 -1.31 | -0.01 -0.08 0.00 | 0.00 0.00 | -1.40 -1.40", "O10 | -0.08 -2.68 1.23 | 0.00 0.00 0.00 | 0.00 0.00 | -1.38 -1.38", "O11 | 2.57 2.74 1.23 | -0.04 -0.01 -0.03 | 0.00 0.00 | -1.37 -1.38", "O12 | -2.99 -2.36 -1.34 | 0.00 0.00 -0.01 | 0.00 0.00 | -1.38 -1.38", "Zr1 | 0.95 -1.29 -2.59 | -0.03 0.04 0.07 | 0.00 0.01 | 2.74 2.73", "Hf1 | 3.90 3.74 -0.05 | 0.00 -0.01 -0.03 | 0.00 0.00 | 2.77 2.77"]}, "curves_in_HSE06": {"columns": "x | Q in u½Å | the cell's energy in eV above its own minimum, of Sc_Hf–Ti_Hf(-1) | of Sc_Hf–Ti_Hf(-2). Brackets mark a point that the curve leaves out, as one charge's electrons are changing their state there or before it, and a dash one that wasn't obtained.", "points": ["-1.42 | -2.75 | 2.635 | –", "-1.09 | -2.10 | 1.430 | –", "-0.75 | -1.44 | 0.628 | (2.433)", "-0.39 | -0.76 | 0.161 | 1.671", "0.00 | 0.00 | 0.000 | 0.847", "0.25 | 0.48 | 0.058 | 0.471", "0.50 | 0.97 | 0.223 | 0.207", "0.75 | 1.45 | 0.483 | 0.051", "1.00 | 1.93 | 0.830 | 0.000", "1.41 | 2.73 | 1.581 | 0.139", "1.86 | 3.59 | 2.634 | 0.604", "2.30 | 4.44 | 3.952 | 1.410", "2.75 | 5.32 | 5.604 | 2.616"]}, "host_crystal": {"primitive_cell_Å": ["0.0000 5.0511 0.0000", "-0.0077 0.0000 5.0781", "5.2654 0.0000 -0.0080"], "supercell_matrix": [[-2, 1, -1], [1, -2, -1], [-1, -2, 1]], "nearest_image_Å": 12.5, "means_over_directions_in_r²SCAN": {"optical_permittivity": 4.88, "static_permittivity": 23.6, "mean_longitudinal_optical_phonon_meV": 83}, "masses_of_one_band_and_valley_in_HSE06": {"electron": {"density_of_states": 1.8, "harmonic_mean": 1.8}, "hole": {"density_of_states": 2.5, "harmonic_mean": 1.7}}}, "notes_on_the_results": {"notes_with_values_in_HSE06_unless_they_name_another_method": ["This Sc_Hf–Ti_Hf(-2) lies 0.03 eV above the lowest that was found at that charge. The level between the two charges' lowest states is at 3.90 eV from the valence band's edge.", "In the search for starts this pair at -2 lay above its separated parts at every Fermi level, so there it isn't bound, and would last only while they can't move."]}, "run_times": ["HSE06 relaxation and search for lower electronic states in our DFT code, 3 runs (144 atoms): 34 to 51 s each on one H100.", "HSE06 in our DFT code: both charges' relaxations, the points of both curves, and the searches for lower electronic states (144 atoms): 249 s on one H100.", "HSE06 relaxation of the perfect supercell, and band edges in the primitive cell, in our DFT code (144 atoms): 24 s on one H200.", "HSE06 electron–phonon couplings with the band edges in our DFT code (144 atoms): 176 s on one H100.", "DD-r²SCAN in our DFT code: both charges' relaxations, the points of both curves, and the searches for lower electronic states (144 atoms): 330 s on one H100.", "DD-r²SCAN relaxation of the perfect supercell, and band edges in the primitive cell, in our DFT code (144 atoms): 24 s on one H200.", "HISS in our DFT code: both charges' relaxations, the points of both curves, and the searches for lower electronic states (144 atoms): 363 s on one H100.", "HISS relaxation of the perfect supercell, and band edges in the primitive cell, in our DFT code (144 atoms): 34 s on one H200.", "r²SCAN in our DFT code: both charges' relaxations, the points of both curves, and the searches for lower electronic states (144 atoms): 1,184 s on 32 vCPUs (AMD EPYC 9755).", "r²SCAN relaxation of the perfect supercell, and band edges in the primitive cell, in our DFT code (144 atoms): 17 s on 32 vCPUs (AMD EPYC)."]}